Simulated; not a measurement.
{"formula": "TlCu(BF4)2", "space_group": "R-3", "property": "band gap", "method": {"name": "HSE06, without phonons or spin–orbit coupling, but for the values that name the coupling", "program": "dft", "known_error": "In our tests on ten halides of Tl or Pb, HSE06 without spin–orbit coupling missed the measured gap by 0.3 eV on average, either way."}, "notes": ["The change that spin–orbit coupling makes to the gap is from HSE06 made self-consistent with it.", "In our tests on five halides of Tl or Pb, HSE06's gap with the coupling was 0.4 to 1.0 eV narrower than the measured one.", "Coordinates of k are in the reciprocal axes of the conventional cell."], "structure": {"cell": {"a": 4.966, "c": 22.756}, "sites": [["Tl", "3a", 0, 0, 0], ["Cu", "3b", 0, 0, 0.5], ["B", "6c", 0, 0, 0.2437], ["F", "6c", 0, 0, 0.3058], ["F", "18f", 0.002, 0.2686, 0.2242]], "relaxed_in": "r²SCAN", "starting_structure": "a calculated one from the Alexandria database"}, "values": {"band_gap_eV": 3.75, "gap_type": "indirect, but nearly direct", "valence_top_at": "zone-boundary point k = (0, 0.5, 1)", "conduction_bottom_at": "zone-boundary point k = (0, 0, 1.5)", "least_direct_gap_eV": 3.77, "least_direct_gap_at": "zone-boundary point k = (0, 0, 1.5)", "band_gap_with_spin_orbit_eV": 3.51, "gap_type_with_spin_orbit": "direct, or nearly so", "least_direct_gap_with_spin_orbit_eV": 3.51}, "ground_state": {"method": "r²SCAN", "program": "dft", "energy_above_hull_meV_per_atom": 51, "band_gap_eV": 1.68, "band_gap_with_spin_orbit_eV": 1.46, "magnetic_order": "none"}, "run_times": {"this_property": ["HSE06 single point with band energies, 2 runs (12 atoms, bands at 2 k-points): 5 s (25 k-points) and 18 s (64 k-points) on 16 vCPUs.", "HSE06+SOC single point with band energies (12 atoms, 25 k-points, bands at 2 k-points): 80 s on 16 vCPUs (Intel Xeon).", "Together these used 27 vCPU-minutes."]}}